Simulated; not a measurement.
{"formula": "Au5Sb", "space_group": "P-62m", "property": "Bader charges", "method": {"name": "r²SCAN, with Bader's analysis of the density", "program": "our DFT code", "known_error": "In our tests on over 100 crystals, our DFT code's and VASP's mean charges of an element differed by 0.01 e in the median, and by about 0.3 e at most, in perchlorates, where our DFT code's match a calculation with all the electrons."}, "notes": ["A Bader charge is not an oxidation state: in a salt it's usually smaller, and in an alloy it also counts how the atoms share the space.", "Our own script averages the atoms' charges, and gives any maximum of the density on a bond between two like atoms of a non-metal or metalloid to those atoms.", "Electrons between the atoms, as in an electride, count as an atom's unless the density has a maximum there.", "The values leave out spin–orbit coupling."], "structure": {"cell": {"a": 5.267, "c": 4.686}, "sites": [["Au", "2c", "1/3", "2/3", 0], ["Au", "3g", 0.3455, 0, 0.5], ["Sb", "1a", 0, 0, 0]], "relaxed_in": "r²SCAN", "starting_structure": "a calculated one from the Alexandria database"}, "values": {"mean_charges_e": {"Au": -0.13, "Sb": 0.66}, "mean_basin_volumes_Å3": {"Au": 18.7, "Sb": 18.9}}, "ground_state": {"method": "r²SCAN", "program": "our DFT code", "energy_above_hull_meV_per_atom": 83, "magnetic_order": "none"}, "run_times": {"this_property": ["Our DFT code, r²SCAN single point with Bader charges (6 atoms, 1,100 k-points): 29 s on 4 vCPUs (Intel Xeon)."]}}